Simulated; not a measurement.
{"title": "Te (adatom) + Si (top layer) → Te (top layer) + Si (adatom), on Si(001)-2×1, with its path", "sort": "an adatom's exchange into the top layer", "process": "epitaxy on Si from the vapour, or its doping, pretreatment or contamination", "equation": "Te (adatom) + Si (top layer) → Te (top layer) + Si (adatom)", "surface": "Si(001)-2×1: rows of dimers, eight to a cell. It is clean. Before the step it holds one adatom, in the lowest place that was found outside the top layer. The displaced atom ends wherever the lowest path that was found leaves it, which needn't be its own lowest place.", "series": [{"series": "an adatom's exchange into the top layer, as the dopant changes (crystal: Si; face: (001)-2×1; cover: none)", "what_changes": "the dopant", "here": "Te"}, {"series": "an adatom's exchange into the top layer, as the crystal changes (dopant: Te; face: (001)-2×1; cover: none)", "what_changes": "the crystal", "here": "Si"}, {"series": "an adatom's exchange into the top layer, as the crystal changes (dopant: Te; face: (001)-2×1; cover: none; strain: that of growth on Si)", "what_changes": "the crystal", "here": "Si"}, {"series": "an adatom's exchange into the top layer, as the strain changes (dopant: Te; crystal: Si; face: (001)-2×1; cover: none)", "what_changes": "the strain", "here": "none"}, {"series": "an adatom's exchange into the top layer, as the top layers change (dopant: Te; crystal: Si; face: (001)-2×1; cover: none)", "what_changes": "the top layers", "here": "the crystal's own"}], "method": {"slab": "The slab has 7 atomic layers, and was built at the bulk's r²SCAN+rVV10 lattice constants. Its lowest two layers are held, as is the underside's ending of H. The top's reconstruction and cover were chosen, and weren't tested against others. For this record DFT relaxed all but the 64 held atoms of the slab's 145 (Si₁₁₂H₃₂Te), in a periodic cell of 15.37 by 15.37 Å at 90° (2.36 nm²) that is 25 Å high.", "dft": "Plane-wave PAW DFT in our DFT code, with a cutoff of 510 eV (around which the plane waves fade out), the single k-point (0.25, 0.25), Gaussian smearing of 0.02 eV and a dipole correction. Structures were converged on r²SCAN+rVV10's own forces, to 0.03 eV/Å unless a doubt says otherwise, by our optimiser, in which a learned potential only chooses the next point. Each energy is then a single point with a search for lower electronic states, magnetic ones included. The values in HSE06-D3(BJ), rev-vdW-DF2 and RPBE are such single points on r²SCAN+rVV10's structures, and not those methods' own minima or saddles. RPBE has no dispersion term, so can put a state that dispersion binds, as it does a large adsorbed molecule, far too high.", "search": "Paths were searched with the potential PET-MAD (PET-MAD-S 1.6, learned from r²SCAN without spin), with D3(BJ) added. It relaxed 32 chains of images to 8 given ends, and found 31 paths, repeats included. 5 of the lowest paths were then tried in DFT. The record gives one that runs downhill from the gas if there is one, and otherwise the lowest, preferring those without side reactions. Each saddle has a negative curvature in DFT, and was followed down on both sides. A lower path, or another reaction altogether, may exist.", "zero_point_terms": "They are harmonic, from the vibrations of 5 atoms at and around the reacting bonds, with all the others held. Each is for r²SCAN+rVV10's own states, and needn't suit a method whose value is between others. ", "warnings": "The optimiser's points go through the program's interface for dynamics, which can warn of a trajectory's energy whenever the search jumps to an unrelated structure. A real change of electronic state at a given structure shows against its single point, and is then listed as a doubt."}, "known_errors": ["This sort of step hasn't been checked against measurements. Where 17 of our saddles' energies from the gas were set against experiments, mostly for small molecules on silicon and metals, r²SCAN+rVV10 was off by 0.38 eV on average (70% of their mean size), and too low in 16. On the same structures the error was 0.30 eV (55%) in rev-vdW-DF2, 0.28 eV (51%) in RPBE.", "In 94 random steps of this kind, a second search with two to four times the tries found a path more than 0.1 eV lower, or one with no barrier, in 6, where barriers averaged 1.0 eV. Six slower ones hadn't ended, and neither search can find a mechanism that wasn't among its routes.", "On our structures, mostly of non-metals, VASP's single points repeated 133 of r²SCAN+rVV10's barriers to 0.008 eV on average (1% of their mean size), and 159 reaction energies to 0.012 eV (1%). A finer k-mesh moved such values by under 0.01 eV on average (under 1%), and by 0.17 eV at most.", "Energies are electronic ones, extrapolated to no smearing, with no zero-point, thermal or entropy terms and no spin–orbit coupling. They hold for this slab and coverage, and the slab's size wasn't varied for this case."], "doubts": ["Some of these results are doubtful; see the notes after them."], "reacting_bonds": {"site_and_mechanism": "the Te adatom takes a top Si atom's place, and pushes it out onto the surface"}, "outcome": "6 saddles were found on the path.", "values": [{"quantity": "barrier", "definition": "The energy of saddle 3 less that of the surface before the step. It's the path's largest rise from a minimum to a later saddle.", "eV": {"r²SCAN+rVV10": 1.96, "HSE06-D3(BJ)": 1.8, "rev-vdW-DF2": 1.76, "RPBE": 1.99}, "agreement": "The slab's 3 methods with dispersion span 0.20 eV, or 10% of r²SCAN+rVV10's value.", "zero_point_term_to_add_eV": {"r²SCAN+rVV10": -0.02}}, {"quantity": "reverse barrier", "definition": "The energy of saddle 3 less that of the path's end. It's the largest such rise on the way back from the path's end.", "eV": {"r²SCAN+rVV10": 1.12, "HSE06-D3(BJ)": 0.99, "rev-vdW-DF2": 1.12, "RPBE": 1.22}, "agreement": "The slab's 3 methods with dispersion span 0.13 eV, or 12% of r²SCAN+rVV10's value.", "zero_point_term_to_add_eV": {"r²SCAN+rVV10": 0.01}}, {"quantity": "reaction energy", "definition": "The energy of the path's end less that of the surface before the step. It's negative where the step releases energy. The product is the minimum in which this path ends, and may not be the lowest.", "eV": {"r²SCAN+rVV10": 0.84, "HSE06-D3(BJ)": 0.81, "rev-vdW-DF2": 0.64, "RPBE": 0.77}, "agreement": "The slab's 3 methods with dispersion agree on the sign, and span 0.20 eV, or 24% of r²SCAN+rVV10's value. RPBE, without dispersion, has the same sign as r²SCAN+rVV10.", "zero_point_term_to_add_eV": {"r²SCAN+rVV10": -0.03}}, {"quantity": "reaction energy to the lowest product found", "definition": "The same equation's energy, to the lowest product found, which DFT relaxed from a like state that this or another case had reached on the same face. This case's series take this value. In it Si11 is bonded to Si12, Si8 and Si24; Te145 is bonded to Si27, Si23 and Si12.", "eV": {"r²SCAN+rVV10": 0.42, "HSE06-D3(BJ)": 0.4, "rev-vdW-DF2": 0.32, "RPBE": 0.47}, "agreement": "The slab's 3 methods with dispersion agree on the sign, and span 0.10 eV, or 24% of r²SCAN+rVV10's value. RPBE, without dispersion, has the same sign as r²SCAN+rVV10."}], "rate_constants": {"about": "log₁₀ of rates in s⁻¹ over one saddle at one site, by harmonic transition-state theory. Each takes its method's energies, and r²SCAN+rVV10's quantum vibrations of the atoms that the zero-point terms cover, with those under 50 cm⁻¹ raised to that. The spread is that of the methods with dispersion. It isn't the whole error, since tunnelling, other paths, anharmonic motion and the other atoms' entropy are left out. None is given where a barrier is too low for the theory, or from a molecule that the method binds by under 3kT. They haven't been checked against measurements, and aren't rates of growth or etching.", "tables": [{"of": "From the surface before the step over saddle 3.", "rates": [{"celsius": 400, "log10_per_second": {"r²SCAN+rVV10": -1.5, "HSE06-D3(BJ)": -0.4, "rev-vdW-DF2": 0.0, "RPBE": -1.8}, "spread_in_decades": 1.5}, {"celsius": 600, "log10_per_second": {"r²SCAN+rVV10": 1.8, "HSE06-D3(BJ)": 2.7, "rev-vdW-DF2": 3.0, "RPBE": 1.6}, "spread_in_decades": 1.2}, {"celsius": 800, "log10_per_second": {"r²SCAN+rVV10": 3.9, "HSE06-D3(BJ)": 4.7, "rev-vdW-DF2": 4.9, "RPBE": 3.8}, "spread_in_decades": 1.0}, {"celsius": 1000, "log10_per_second": {"r²SCAN+rVV10": 5.4, "HSE06-D3(BJ)": 6.0, "rev-vdW-DF2": 6.2, "RPBE": 5.2}, "spread_in_decades": 0.8}]}, {"of": "Backwards from the path's end over saddle 3. ", "rates": [{"celsius": 400, "log10_per_second": {"r²SCAN+rVV10": 4.3, "HSE06-D3(BJ)": 5.3, "rev-vdW-DF2": 4.3, "RPBE": 3.6}, "spread_in_decades": 1.0}, {"celsius": 600, "log10_per_second": {"r²SCAN+rVV10": 6.3, "HSE06-D3(BJ)": 7.0, "rev-vdW-DF2": 6.3, "RPBE": 5.7}, "spread_in_decades": 0.7}, {"celsius": 800, "log10_per_second": {"r²SCAN+rVV10": 7.5, "HSE06-D3(BJ)": 8.1, "rev-vdW-DF2": 7.5, "RPBE": 7.0}, "spread_in_decades": 0.6}, {"celsius": 1000, "log10_per_second": {"r²SCAN+rVV10": 8.3, "HSE06-D3(BJ)": 8.8, "rev-vdW-DF2": 8.3, "RPBE": 7.9}, "spread_in_decades": 0.5}]}]}, "notes": ["HSE06-D3(BJ)'s values are less sure, since the program warned of the surface before the step, saddle 1, saddle 2, saddle 3, saddle 4, saddle 5, saddle 6 and the path's end (dispersion reference change)."], "states": {"about": "All of these are r²SCAN+rVV10's, unless a key names another method. An atom's number is its place in the cell, and a bonded neighbour is any atom within about 1.3 times the sum of the covalent radii, which at a saddle can be a mere contact. Energies count from the surface before the step, with any arriving gas far away. An imaginary wavenumber is from DFT's curvature along a direction that the optimiser's model gave, so its size is a lower limit. Bader's charges are left out where their basins were doubtful, and on a slab with covalent bonds between like atoms, where their signs can mislead. Löwdin's are on another scale, and are too positive by the electrons that their orbitals miss, as their mean shows. Atoms' moments are Hirshfeld's. A slab's gap and edges are those of the whole thin slab at its k-points, surface states and underside included, so they aren't the material's own. Those points omit Γ, so they can overstate even the slab's gap, and serve only to compare states. The dipole is the whole cell's, and is positive where its positive end is on top.", "in_order": [{"state": "the surface before the step", "is": "a minimum", "energy_eV": 0.0, "bonded_neighbours_Å": {"Si8": "Si7 2.33, Si24 2.35, Si20 2.35, Te145 2.55", "Te145": "Si7 2.51, Si8 2.55"}, "loewdin_charges_e": {"Si8": 0.09, "Te145": -0.01, "mean of all atoms": 0.04}, "gap_eV": {"r²SCAN+rVV10": 0.63, "HSE06-D3(BJ)": 1.01}, "band_edges_from_the_vacuum_eV": {"r²SCAN+rVV10": {"highest_filled": -5.33, "lowest_empty": -4.69}, "HSE06-D3(BJ)": {"highest_filled": -5.51, "lowest_empty": -4.49}}, "dipole_e_Å": -0.28}, {"state": "the path's start", "is": "a minimum", "energy_eV": 0.0}, {"state": "saddle 1", "is": "a saddle", "energy_eV": 1.0, "imaginary_wavenumber_per_cm": 73, "bonded_neighbours_Å": {"Si8": "Si20 2.32, Si7 2.33, Si24 2.37, Te145 2.63", "Te145": "Si8 2.63, Si4 2.78, Si7 2.86"}, "loewdin_charges_e": {"Si8": 0.12, "Te145": 0.1, "mean of all atoms": 0.04}, "gap_eV": {"r²SCAN+rVV10": 0.42, "HSE06-D3(BJ)": 0.67}, "dipole_e_Å": -0.23, "other_bonds_since_the_reactants": "Si4–Te145 formed"}, {"state": "intermediate 1", "is": "a minimum", "energy_eV": 0.57, "other_bonds_since_the_reactants": "Si4–Te145 formed, and Si7–Te145 parted"}, {"state": "saddle 2", "is": "a saddle", "energy_eV": 1.5, "imaginary_wavenumber_per_cm": 79, "bonded_neighbours_Å": {"Si8": "Si24 2.35, Si7 2.36, Si20 2.68, Te145 2.45", "Te145": "Si8 2.45, Si20 2.68, Si4 3.13"}, "loewdin_charges_e": {"Si8": 0.18, "Te145": 0.13, "mean of all atoms": 0.04}, "moments_muB": {"cell": 0.0, "Si4": -0.25, "Si3": 0.21}, "gap_eV": {"r²SCAN+rVV10": 0.3, "HSE06-D3(BJ)": 0.57}, "dipole_e_Å": -0.25, "other_bonds_since_the_reactants": "Si4–Te145 and Si20–Te145 formed, and Si7–Te145 parted"}, {"state": "intermediate 2", "is": "a minimum", "energy_eV": 1.39, "other_bonds_since_the_reactants": "Si20–Te145 formed, and Si7–Te145 parted"}, {"state": "saddle 3", "is": "a saddle", "energy_eV": 1.96, "imaginary_wavenumber_per_cm": 119, "bonded_neighbours_Å": {"Si8": "Si7 2.22, Si24 2.33, Te145 2.46", "Te145": "Si8 2.46, Si20 2.59"}, "loewdin_charges_e": {"Si8": 0.05, "Te145": 0.06, "mean of all atoms": 0.04}, "moments_muB": {"cell": 0.0, "Si7": 0.2, "Si8": -0.2}, "gap_eV": {"r²SCAN+rVV10": 0.41, "HSE06-D3(BJ)": 0.72}, "dipole_e_Å": -0.29, "other_bonds_since_the_reactants": "Si20–Te145 formed, and Si7–Te145 and Si8–Si20 parted"}, {"state": "intermediate 3", "is": "a minimum", "energy_eV": 1.91, "other_bonds_since_the_reactants": "Si20–Te145 formed, and Si7–Te145 and Si8–Si20 parted"}, {"state": "saddle 4", "is": "a saddle", "energy_eV": 1.92, "imaginary_wavenumber_per_cm": 38, "bonded_neighbours_Å": {"Si8": "Si7 2.30, Si24 2.46, Te145 2.56", "Te145": "Si20 2.55, Si8 2.56"}, "loewdin_charges_e": {"Si8": -0.02, "Te145": 0.1, "mean of all atoms": 0.04}, "gap_eV": {"r²SCAN+rVV10": 0.51, "HSE06-D3(BJ)": 0.83}, "dipole_e_Å": -0.3, "other_bonds_since_the_reactants": "Si20–Te145 formed, and Si7–Te145 and Si8–Si20 parted"}, {"state": "intermediate 4", "is": "a minimum", "energy_eV": 1.44, "other_bonds_since_the_reactants": "Si8–Si11, Si8–Si23, Si20–Te145 and Si24–Te145 formed, and Si7–Te145, Si8–Si20 and Si8–Si24 parted"}, {"state": "saddle 5", "is": "a saddle", "energy_eV": 1.5, "imaginary_wavenumber_per_cm": 46, "bonded_neighbours_Å": {"Si8": "Si7 2.27, Si11 2.37, Si23 2.49", "Te145": "Si24 2.55, Si20 2.57"}, "loewdin_charges_e": {"Si8": 0.21, "Te145": 0.01, "mean of all atoms": 0.04}, "gap_eV": {"r²SCAN+rVV10": 0.56, "HSE06-D3(BJ)": 0.88}, "dipole_e_Å": -0.26, "other_bonds_since_the_reactants": "Si8–Si11, Si8–Si23, Si20–Te145 and Si24–Te145 formed, and Si7–Te145, Si8–Si20, Si8–Si24 and Si8–Te145 parted"}, {"state": "intermediate 5", "is": "a minimum", "energy_eV": 1.49, "other_bonds_since_the_reactants": "Si8–Si11, Si8–Si23, Si20–Te145 and Si24–Te145 formed, and Si7–Te145, Si8–Si20, Si8–Si24 and Si8–Te145 parted"}, {"state": "saddle 6", "is": "a saddle", "energy_eV": 1.57, "imaginary_wavenumber_per_cm": 91, "bonded_neighbours_Å": {"Si8": "Si11 2.29, Si7 2.32, Si23 2.60, Si12 2.89", "Te145": "Si20 2.53, Si24 2.55"}, "loewdin_charges_e": {"Si8": 0.2, "Te145": -0.03, "mean of all atoms": 0.04}, "gap_eV": {"r²SCAN+rVV10": 0.57, "HSE06-D3(BJ)": 0.93}, "dipole_e_Å": -0.28, "other_bonds_since_the_reactants": "Si8–Si11, Si8–Si12, Si8–Si23, Si20–Te145 and Si24–Te145 formed, and Si7–Te145, Si8–Si20, Si8–Si24 and Si8–Te145 parted"}, {"state": "the path's end", "is": "a minimum", "energy_eV": 0.84, "bonded_neighbours_Å": {"Si8": "Si11 2.27, Si12 2.32", "Te145": "Si24 2.61, Si20 2.62, Si7 2.72"}, "loewdin_charges_e": {"Si8": 0.1, "Te145": 0.26, "mean of all atoms": 0.04}, "gap_eV": {"r²SCAN+rVV10": 0.48, "HSE06-D3(BJ)": 0.84}, "dipole_e_Å": -0.27, "other_bonds_since_the_reactants": "Si8–Si11, Si8–Si12, Si20–Te145 and Si24–Te145 formed, and Si7–Si8, Si8–Si20, Si8–Si24 and Si8–Te145 parted"}]}, "structures": {"about": "Positions in Å of the reacting groups and the atoms that hold them, with the vacuum along +z. The slab is periodic in its plane, so two bonded atoms may be printed a cell apart. The minima and saddles are r²SCAN+rVV10's.", "the path's start": "Si4 10.95 0.00 15.28; Si7 8.53 3.84 14.85; Si8 10.86 3.84 14.83; Si11 8.74 7.74 14.56; Si12 10.95 7.69 15.28; Si20 11.43 1.81 13.80; Si23 7.78 5.78 13.76; Si24 11.43 5.88 13.80; Te145 9.67 3.84 17.08", "saddle 1": "Si4 10.84 0.19 15.10; Si7 8.40 3.75 15.02; Si8 10.71 3.73 14.74; Si11 8.70 7.69 14.57; Si12 10.92 7.69 15.31; Si20 11.42 1.86 13.55; Si23 7.74 5.73 13.83; Si24 11.44 5.83 13.92; Te145 10.05 2.24 16.81", "saddle 2": "Si4 10.81 -0.12 15.06; Si7 8.17 3.94 15.33; Si8 10.48 3.96 14.88; Si11 8.67 7.70 14.51; Si12 10.89 7.60 15.24; Si20 11.49 1.75 13.75; Si23 7.77 5.69 13.76; Si24 11.38 5.81 13.73; Te145 11.91 2.54 16.28", "saddle 3": "Si4 10.95 -0.15 15.30; Si7 8.54 3.84 14.66; Si8 10.55 4.47 15.36; Si11 8.74 7.76 14.55; Si12 10.96 7.81 15.31; Si20 11.58 1.63 13.88; Si23 7.75 5.81 13.72; Si24 11.30 6.04 13.80; Te145 12.54 3.10 15.78", "saddle 4": "Si4 10.97 -0.07 15.28; Si7 8.55 3.86 14.74; Si8 10.29 4.86 15.87; Si11 8.75 7.67 14.55; Si12 10.97 7.72 15.33; Si20 11.57 1.71 13.83; Si23 7.67 5.76 13.77; Si24 11.25 5.88 13.85; Te145 12.38 3.41 15.54", "saddle 5": "Si4 10.87 0.03 15.16; Si7 7.02 3.95 15.01; Si8 8.36 5.50 15.98; Si11 8.65 7.58 14.87; Si12 11.02 7.66 15.26; Si20 11.44 1.90 13.82; Si23 7.80 5.73 13.56; Si24 11.49 5.89 13.74; Te145 11.46 3.94 15.39", "saddle 6": "Si4 10.90 0.00 15.17; Si7 7.42 4.06 15.21; Si8 8.54 5.90 16.07; Si11 8.41 7.75 14.73; Si12 10.81 7.50 15.27; Si20 11.49 1.83 13.78; Si23 7.78 5.78 13.58; Si24 11.46 5.79 13.75; Te145 11.63 3.81 15.35", "the path's end": "Si4 10.89 0.01 15.22; Si7 8.22 3.93 15.38; Si8 9.41 6.61 16.54; Si11 8.28 7.72 14.91; Si12 10.88 7.65 15.07; Si20 11.40 1.78 13.74; Si23 7.79 5.71 13.79; Si24 11.46 5.83 13.70; Te145 10.94 3.84 15.30"}, "notes_on_the_results": {"doubts": ["The program warned of the lowest product in HSE06-D3(BJ) (dispersion reference change).", "The single point of saddle 2 has a force of 0.26 eV/Å, where the run that made its structure had 0.02. That run had no spin, and the single point has moments.", "The single point of saddle 3 has a force of 0.17 eV/Å, where the run that made its structure had 0.02. That run had no spin, and the single point has moments."]}, "run_times": ["relaxations with the learned potential PET-MAD and D3(BJ), 5 runs (145 atoms): 108 to 309 s each on 8 vCPUs (AMD EPYC).", "r²SCAN+rVV10 relaxation in our DFT code, with the learned potential PET-MAD choosing the steps, 11 runs (145 atoms): 53 to 200 s each on 16 vCPUs (AMD EPYC, Intel Xeon).", "r²SCAN+rVV10 single point in our DFT code, with a search for lower electronic states, 32 runs (145 atoms): 136 to 964 s each on 16 vCPUs (AMD EPYC, AMD EPYC 9755, Intel Xeon, Intel Xeon 6975P-C).", "search for the step's paths with the learned potential PET-MAD and D3(BJ) (145 atoms): 4,478 s on 16 vCPUs (Intel Xeon).", "r²SCAN+rVV10 search for saddles and their ends in our DFT code, with the learned potential PET-MAD choosing the steps, 2 runs (145 atoms): 5,673 to 22,835 s each on 16 vCPUs (AMD EPYC 9755, Intel Xeon).", "rev-vdW-DF2 single point in our DFT code, with a search for lower electronic states, 2 runs (145 atoms): 63 to 94 s each on 16 vCPUs (AMD EPYC).", "RPBE single point in our DFT code, with a search for lower electronic states, 2 runs (145 atoms): 51 to 92 s each on 16 vCPUs (AMD EPYC, Intel Xeon).", "HSE06-D3(BJ) single point in our DFT code, with a search for lower electronic states (145 atoms): 925 s on 16 vCPUs (AMD EPYC).", "HSE06-D3(BJ) single point in our DFT code, with a search for lower electronic states (145 atoms): 26 s on one H100.", "rev-vdW-DF2 single points on 7 structures in our DFT code, with a search for lower electronic states (145 atoms): 1,951 s on 16 vCPUs (Intel Xeon).", "RPBE single points on 7 structures in our DFT code, with a search for lower electronic states (145 atoms): 1,091 s on 16 vCPUs (Intel Xeon).", "HSE06-D3(BJ) single points on 7 structures in our DFT code, with a search for lower electronic states (145 atoms): 221 s on one H100.", "r²SCAN+rVV10 force constants by finite differences in our DFT code, 8 runs (145 atoms): 370 to 1,475 s each on 16 vCPUs (AMD EPYC, Intel Xeon)."]}